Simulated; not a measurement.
{"property": "XPS core-level shifts at a defect", "host": "Hf₀.₅Zr₀.₅O₂ in hafnia's polar orthorhombic form, with Hf and Zr in alternate (001) planes", "formula": "HfZrO4", "space_group": "Pc", "defect": "Sr on a site of Hf next to Ta on a site of Hf", "symbol": "Sr_Hf–Ta_Hf(-1)", "charge": -1, "series": ["Core-level shifts of Sr in Hf₀.₅Zr₀.₅O₂ in hafnia's polar orthorhombic form, with Hf and Zr in alternate (001) planes", "Core-level shifts of Ta in Hf₀.₅Zr₀.₅O₂ in hafnia's polar orthorhombic form, with Hf and Zr in alternate (001) planes", "Core-level shifts of the host's atoms around a guest on a site of Hf next to Ta on a site of Hf in Hf₀.₅Zr₀.₅O₂ in hafnia's polar orthorhombic form, with Hf and Zr in alternate (001) planes"], "method": "Every value is calculated by DFT, and not measured, in the plane-wave PAW program VASP 6.6.1. The cell has 144 sites, on a lattice from r²SCAN in our DFT code, with one mean-value k-point, a cutoff of 410 eV and the PAW files Hf_sv_GW, O, Sr_sv, Ta_pv and Zr_sv. The start is the lowest state of this charge in an earlier search of many sites, shapes and spins, in r²SCAN and HSE06. Its relaxation is in the meta-GGA r²SCAN, as a closed shell. That state's bonds, charges and core levels are used to choose at most three atoms, within 5.5 Å of the defect. On that structure, r²SCAN, the screened hybrid HSE06 and the GGA PBEsol give each one's binding energy as the difference of two total energies (ΔSCF), without and with a whole core hole. Its electron leaves the cell, the valence electrons relax, and the atoms and the other core electrons are held. The hole has no spin, and there is no spin–orbit coupling. Such an energy holds a constant of the PAW file, so only its shift is given, from a reference in the same supercell. Our own code aligns each cell with the perfect one by its far atoms' core levels, and takes out the potential of a charged defect's images, as Kumagai and Oba's point charges (Phys. Rev. B 89, 195205) in the crystal's calculated static permittivity. Bader charges are from critic2, with the smooth valence density summed in the whole density's basins, so they can differ from all-electron ones. The warm-ups start from neutral atoms' density, which in a charged cell draws a harmless warning from VASP's mixer (BRMIX).", "definitions": "A positive shift is to a higher binding energy. It's that between two peaks of one sample, with one Fermi level, in the limit of few defects. A defect that moves the Fermi level also moves all the peaks together, which isn't counted. A charged defect's own potential is counted, with no screening by free carriers or by a nearby defect of the other sign. The initial-state part is from the Kohn–Sham core level in the ground state, and the screening part is the rest, which is negative where the electrons screen the hole better than at the reference. The final state is the one that an SCF with a closed shell reached, and there are no satellites, widths or intensities. Few atoms lie beside a dilute defect, so a shift doesn't show that its peak could be seen. A small v is a vacancy.", "lab_check": "This method missed its lab check, whose mark was a mean miss of 25%. On 36 shifts of a host's atom with one or two known bonds changed, r²SCAN's mean miss was 0.63 eV, or 56% of the measured shifts' mean size (59% in HSE06 and 52% in PBEsol). Of the 34 that were measured at 0.3 eV or more, it gave 33 the right sign and 1 almost no shift, but it gave the smaller shift of Si–H in silicon the wrong sign. All are lines of O, C, Si, Ge or As, so no metal's line was checked, and none was measured at a lone defect in a bulk crystal. They are of the same bond at a surface, at an interface or in a film, where its strain, screening and charge differ. Our shift was too large in 13 of the 14 where our defect was charged (mostly O–H), and too small in 15 of the 22 where it was neutral. On 6 shifts between two forms of a guest, mostly in heavily doped or implanted samples, r²SCAN's mean miss was 2.55 eV (89%), with every sign right. Most of that miss is from two shifts in SiO₂ between forms of opposite charge, which it made about 2.5 times too large.", "known_error": "In our tests in r²SCAN, a cell about twice as large moved 35 shifts at 16 charged defects by a mean 0.02 eV (1.5% of their mean size) and at most 0.08, and 12 shifts at 6 neutral ones by a mean 0.04 eV (6%) and at most 0.15, at a deep defect in silicon. A cutoff of 600 eV with harder PAW files for the light elements moved 20 shifts by a mean 0.01 eV (0.7%). Like atoms' core levels in the perfect cells differ by up to 0.04 eV, and mostly by under 0.01, so a shift of under 0.1 eV means little. Searching 61 defects again, with three times the random moves, found a lower state at 7 of their 183 stable charges (4%).", "notes": ["In our test on one pair of gas molecules, the frozen core of this PAW file for Ta made the Ta 4f shift 16% larger than all-electron ΔSCF's in PySCF."], "lines": [{"line": "Sr 3d", "atom": "Sr1", "which": "the defect's own Sr", "neighbours_in_r²SCAN": "8 O at 2.26 to 3.08 Å", "Bader_charge_in_r²SCAN_e": 1.59, "against": "the line of Sr_Hf(-2) in the same crystal", "shift_eV": {"r²SCAN": 0.22, "HSE06": 0.23, "PBEsol": 0.21}, "agreement_between_methods": "The three methods agree on the sign. They span 0.02 eV, or 9% of their mean size.", "parts_in_r²SCAN_eV": {"initial_state": 0.22, "screening": 0.0}, "alignment_and_images_included_in_r²SCAN_eV": 0.09, "reference_sites_in_r²SCAN": [{"neighbours": "8 O at 2.26 to 3.09 Å", "Bader_charge_e": 1.58}]}, {"line": "Ta 4f", "atom": "Ta2", "which": "the defect's own Ta", "neighbours_in_r²SCAN": "7 O at 1.86 to 2.25 Å", "Bader_charge_in_r²SCAN_e": 2.91, "against": "the line of Ta_Hf(+1) in the same crystal", "shift_eV": {"r²SCAN": -0.43, "HSE06": -0.46, "PBEsol": -0.42}, "agreement_between_methods": "The three methods agree on the sign. They span 0.04 eV, or 9% of their mean size.", "parts_in_r²SCAN_eV": {"initial_state": -0.47, "screening": 0.04}, "alignment_and_images_included_in_r²SCAN_eV": -0.32, "reference_sites_in_r²SCAN": [{"neighbours": "7 O at 1.93 to 2.21 Å", "Bader_charge_e": 2.94}]}, {"line": "O 1s", "atom": "O3", "which": "the O whose bonds the defect changes most, or one of several such, which is on or near a site of its own, 1.9 Å from the nearest part of the defect", "neighbours_in_r²SCAN": "1 Ta at 1.86 Å, 1 Zr at 2.19 Å and 1 Sr at 2.44 Å", "Bader_charge_in_r²SCAN_e": -1.22, "against": "the line of O on the same kind of site in the perfect crystal", "shift_eV": {"r²SCAN": 0.12, "HSE06": 0.11, "PBEsol": 0.1}, "shift_from_the_mean_line_of_all_its_sites_eV": {"r²SCAN": -0.1, "HSE06": -0.13, "PBEsol": -0.13}, "agreement_between_methods": "The three methods don't settle the sign, as at least one is within 0.1 eV of zero. They span 0.02 eV, or 18% of their mean size.", "parts_in_r²SCAN_eV": {"initial_state": 0.25, "screening": -0.13}, "alignment_and_images_included_in_r²SCAN_eV": -0.24, "reference_sites_in_r²SCAN": [{"share": 0.25, "neighbours": "2 Hf at 2.12 to 2.24 Å and 2 Zr at 2.15 to 2.26 Å", "Bader_charge_e": -1.34, "shift_from_the_mean_eV": 0.21}, {"share": 0.25, "neighbours": "2 Hf at 2.13 to 2.25 Å and 2 Zr at 2.13 to 2.26 Å", "Bader_charge_e": -1.34, "shift_from_the_mean_eV": 0.23}, {"is_this_atom's": true, "share": 0.25, "neighbours": "2 Hf at 2.04 to 2.13 Å and 1 Zr at 2.17 Å", "Bader_charge_e": -1.32, "shift_from_the_mean_eV": -0.22}, {"share": 0.25, "neighbours": "2 Zr at 2.04 to 2.16 Å and 1 Hf at 2.13 Å", "Bader_charge_e": -1.32, "shift_from_the_mean_eV": -0.22}]}], "structure_in_r²SCAN": {"shape": "One Sr lies on a 7-fold site of Hf, with 8 O at 2.26 to 3.08 Å. One Ta lies on a 7-fold site of Hf, with 7 O at 1.86 to 2.25 Å. Those two atoms are 3.80 Å apart.", "largest_force_eV_per_Å": 0.03, "triplet_above_the_closed_shell_at_this_structure_and_k_point_eV": 4.45, "nearest_and_most_shifted_atoms": {"columns": "atom, x, y and z (Å from the defect's middle), Bader charge (e), and initial-state shift (eV; O 1s, Sr 3d, Ta 4f and Zr 3d) from its own site in the perfect crystal, or for one of the defect's own atoms from its reference", "rows": ["Sr1 -1.366 -1.322 0.026 +1.59 +0.22", "Ta2 1.366 1.322 -0.026 +2.91 -0.47", "O3 0.611 -0.178 -0.821 -1.22 +0.25", "O4 2.340 2.627 -1.243 -1.31 +0.32", "O5 1.837 0.329 1.687 -1.30 +0.17", "O6 0.010 2.251 1.205 -1.32 +0.22", "O7 3.123 0.377 -0.649 -1.30 +0.06", "O8 2.596 2.674 1.237 -1.34 +0.05", "O9 -0.234 2.303 -1.261 -1.33 -0.12", "O10 -2.315 0.511 -0.893 -1.30 -0.71", "O11 -2.829 -2.516 1.373 -1.32 -0.57", "O12 -0.713 -0.375 2.157 -1.30 -0.49", "O13 -0.084 -2.868 -1.355 -1.35 -0.55", "O14 -3.011 -2.530 -1.345 -1.32 -0.41", "O15 0.030 -2.844 1.366 -1.33 -0.50", "O16 -3.369 0.272 1.739 -1.34 -0.08", "Zr17 -1.652 1.320 -2.582 +2.65 -0.41", "O18 -2.879 2.842 -1.281 -1.34 -0.34"]}, "references": {"Sr_Hf(-2)": "One Sr lies on a 7-fold site of Hf, with 8 O at 2.26 to 3.09 Å.", "Ta_Hf(+1)": "One Ta lies on a 7-fold site of Hf, with 7 O at 1.93 to 2.21 Å."}, "primitive_cell_Å": ["0.0000 5.0511 0.0000", "-0.0077 0.0000 5.0781", "5.2654 0.0000 -0.0080"], "supercell_matrix": [[-2, 1, -1], [1, -2, -1], [-1, -2, 1]], "nearest_image_Å": 12.5}, "run_times": ["r²SCAN relaxation in VASP, with core levels and a triplet's single point, 3 runs (144 atoms): 924 to 1,385 s each on 16 vCPUs (AMD EPYC, Intel Xeon).", "r²SCAN relaxation of the perfect cell in VASP, with core levels (144 atoms): 748 s on 16 vCPUs (AMD EPYC).", "r²SCAN single point in VASP, and its Bader charges in critic2, 4 runs (144 atoms): 196 to 354 s each on 16 vCPUs (AMD EPYC).", "r²SCAN single points without a core hole and with each, in VASP, from a semilocal warm-up, 4 runs (144 atoms): 310 to 1,071 s each on 16 vCPUs (AMD EPYC, Intel Xeon).", "HSE06 single point without a core hole, in VASP, from a semilocal warm-up, 4 runs (144 atoms): 1,276 to 1,634 s each on 16 vCPUs (AMD EPYC, Intel Xeon).", "HSE06 single point with a core hole, in VASP, from a semilocal warm-up, 9 runs (144 atoms): 953 to 1,747 s each on 16 vCPUs (AMD EPYC, Intel Xeon).", "PBEsol single points without a core hole and with each, in VASP, from a semilocal warm-up, 4 runs (144 atoms): 362 to 602 s each on 16 vCPUs (AMD EPYC, Intel Xeon).", "PBEsol single point without a core hole, in VASP, from a semilocal warm-up (144 atoms): 122 s on 16 vCPUs (AMD EPYC)."]}